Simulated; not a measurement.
{"formula": "Ba3RuO7", "space_group": "P4/mbm", "property": "Mössbauer parameters", "of": {"nucleus": "99Ru"}, "method": {"name": "r²SCAN", "program": "dft", "known_error": "In our tests its isomer shifts missed 11 measured ones by 0.06 mm/s on average, of a range of 1.9."}, "notes": ["The parameters are for atoms at rest. Velocities are for the γ ray of 89.4 keV. The coupling is eQVzz, for the excited level's tabulated quadrupole moment Q of +231 mb (Stone, IAEA, INDC(NDS)-0833, 2021).", "The isomer shift is against Ru metal, from the density at the nucleus by a straight line that is fitted to the measured shifts of 11 sites. Four of those are complex ions, which we calculated in salts of our own choice. We haven't compared this nucleus's calculated couplings with measured ones.", "Where the asymmetry is near 1, the signs and Vzz's axis say little."], "caution": "The crystal's structure or ground state is in some doubt; see the notes after the results.", "values": {"sites": {"Ru": {"isomer_shift_mm_per_s": 0.79, "quadrupole_coupling_mm_per_s": -0.18, "Vzz_1e21_V_per_m2": -2.37, "asymmetry": 0.82, "Vzz_axis": "along c"}}}, "structure": {"cell": {"a": 7.775, "c": 5.684}, "sites": [["Ba", "2a", 0, 0, 0], ["Ba", "4h", 0.1816, 0.6816, 0.5], ["Ru", "2d", 0, 0.5, 0], ["O", "2b", 0, 0, 0.5], ["O", "4g", 0.1685, 0.6685, 0], ["O", "8k", 0.3821, 0.8821, 0.233]], "relaxed_in": "r²SCAN", "starting_structure": "a calculated one from the Alexandria database"}, "ground_state": {"method": "r²SCAN", "program": "dft", "energy_above_hull_meV_per_atom": 136, "magnetic_order": "none"}, "notes_on_the_results": {"notes": ["By Löwdin's projections, Ru's d orbitals hold 5.82 electrons, and dxy + dx²−y² − (dxz + dyz)/2 − dz² is −0.05, with z along the axis of Vzz. These counts move charge from anions to cations, so they compare only between sites with like neighbours, and to about 0.03 electron. A positive imbalance makes Vzz more positive, but uneven p orbitals, which aren't counted, often outweigh it.", "The remaining notes are on the crystal's structure and ground state.", "The ground state's bands, in r²SCAN, touch or overlap only slightly, and that functional can close a real gap."]}, "run_times": {"this_property": ["r²SCAN single point with electric field gradients, 2 runs (22 atoms): 11 s (250 k-points) and 18 s (512 k-points) on 16 vCPUs (AMD EPYC).", "r²SCAN single point (22 atoms, 250 k-points): 15 s on 16 vCPUs (AMD EPYC).", "Together these used 12 vCPU-minutes."]}}